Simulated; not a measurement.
{"series": "dissociative adsorption, as the site changes (reaction: Si₃H₈(g) → Si₂H₅* + SiH₃*; crystal: Ge; face: (001)-2×1; cover of the other sites: H; site's atoms: Ge and Sn)", "what_changes": "the site", "about": "These values are gathered from the members' own records, and the series may have further members that aren't given here. A pair of members is compared in the methods that have both. The methods disagree on it if two put it in opposite orders, each by more than any stated margin, and it's otherwise too close to tell if one is within that margin. Signs are counted likewise. A percentage is null where the mean size is within the margin. Agreement between methods doesn't show that they're right.", "quantities": [{"quantity": "the barrier from the lowest earlier minimum on the surface to the saddle, in eV", "methods_and_checks": ["Plane-wave PAW DFT on slabs in the DFT code, with no zero-point terms. A learned potential proposed the structures, r²SCAN+rVV10 converged them, and any other method is a single point on those. This sort of step missed our check against measurements. Against 3 measured activation energies of hydrides' and HCl's sticking on Si(001) and Ge(001), with zero-point terms added and the lowest of our mechanisms for each, r²SCAN+rVV10 was off by 0.33 eV on average (98% of their mean size), and too low in each. On the same structures the error was 0.26 eV (77%) in HSE06-D3(BJ), 0.21 eV (62%) in rev-vdW-DF2, 0.19 eV (57%) in RPBE. An apparent activation energy of sticking is only a rough measure of the saddle's energy from the gas. RPBE has no dispersion term, so can put a state that dispersion binds, as it does a large adsorbed molecule, far too high. The methods' agreement is therefore also counted without it. A value “on a cluster” is a hybrid's on the slab, corrected to the named method on a cluster that is cut from it, and so isn't independent of that hybrid's."], "members": [{"member": "at neighbouring atoms of two dimers in one row (bare Ge and bare Sn)", "note": "Its own record lists a doubt. Its reaction energy is for the product in which Si₂H₅ goes to the Sn atom and SiH₃ to the Ge atom, and its other values are for a path on which Si₂H₅ goes to the Ge atom and SiH₃ to the Sn atom.", "r²SCAN+rVV10": 0.44, "HSE06-D3(BJ)": 0.56, "rev-vdW-DF2": 0.59, "RPBE": 0.54, "ωB97M-V on a cluster": 0.81}, {"member": "at the two atoms of one dimer (bare Ge and bare Sn)", "note": "Its own record lists a doubt. Its reaction energy is for the product in which Si₂H₅ goes to the Sn atom and SiH₃ to the Ge atom, and its other values are for a path on which Si₂H₅ goes to the Ge atom and SiH₃ to the Sn atom.", "r²SCAN+rVV10": 0.37, "HSE06-D3(BJ)": 0.3, "rev-vdW-DF2": 0.41, "RPBE": 0.71, "ωB97M-V on a cluster": 0.34}], "agreement": {"margin": 0.03, "all methods but RPBE and ωB97M-V on a cluster": {"on_each_member's_sign": {"agree": 2, "disagree": 0}, "on_each_pair's_order": {"agree": 1, "disagree": 0}}, "all methods": {"on_each_member's_sign": {"agree": 2, "disagree": 0}, "on_each_pair's_order": {"agree": 0, "disagree": 1}}, "HSE06-D3(BJ) against r²SCAN+rVV10": {"on_each_member's_sign": {"agree": 2, "disagree": 0}, "on_each_pair's_order": {"agree": 1, "disagree": 0}, "mean_difference": 0.025, "mean_absolute_difference_as_percent_of_the_mean_size": 23.5, "mean_absolute_difference_in_changes_between_members_as_percent_of_their_mean_size": 271.4}, "rev-vdW-DF2 against r²SCAN+rVV10": {"on_each_member's_sign": {"agree": 2, "disagree": 0}, "on_each_pair's_order": {"agree": 1, "disagree": 0}, "mean_difference": 0.095, "mean_absolute_difference_as_percent_of_the_mean_size": 23.5, "mean_absolute_difference_in_changes_between_members_as_percent_of_their_mean_size": 157.1}, "RPBE against r²SCAN+rVV10": {"on_each_member's_sign": {"agree": 2, "disagree": 0}, "on_each_pair's_order": {"agree": 0, "disagree": 1}, "mean_difference": 0.22, "mean_absolute_difference_as_percent_of_the_mean_size": 54.3, "mean_absolute_difference_in_changes_between_members_as_percent_of_their_mean_size": 342.9}, "ωB97M-V on a cluster against r²SCAN+rVV10": {"on_each_member's_sign": {"agree": 2, "disagree": 0}, "on_each_pair's_order": {"agree": 1, "disagree": 0}, "mean_difference": 0.17, "mean_absolute_difference_as_percent_of_the_mean_size": 49.4, "mean_absolute_difference_in_changes_between_members_as_percent_of_their_mean_size": 571.4}}}, {"quantity": "the largest rise on the whole way from the reactants to the products, any desorption included, in eV", "methods_and_checks": ["Plane-wave PAW DFT on slabs in the DFT code, with no zero-point terms. A learned potential proposed the structures, r²SCAN+rVV10 converged them, and any other method is a single point on those. This sort of step missed our check against measurements. Against 3 measured activation energies of hydrides' and HCl's sticking on Si(001) and Ge(001), with zero-point terms added and the lowest of our mechanisms for each, r²SCAN+rVV10 was off by 0.33 eV on average (98% of their mean size), and too low in each. On the same structures the error was 0.26 eV (77%) in HSE06-D3(BJ), 0.21 eV (62%) in rev-vdW-DF2, 0.19 eV (57%) in RPBE. An apparent activation energy of sticking is only a rough measure of the saddle's energy from the gas. RPBE has no dispersion term, so can put a state that dispersion binds, as it does a large adsorbed molecule, far too high. The methods' agreement is therefore also counted without it. A value “on a cluster” is a hybrid's on the slab, corrected to the named method on a cluster that is cut from it, and so isn't independent of that hybrid's."], "members": [{"member": "at neighbouring atoms of two dimers in one row (bare Ge and bare Sn)", "note": "Its own record lists a doubt. Its reaction energy is for the product in which Si₂H₅ goes to the Sn atom and SiH₃ to the Ge atom, and its other values are for a path on which Si₂H₅ goes to the Ge atom and SiH₃ to the Sn atom.", "r²SCAN+rVV10": 0.44, "HSE06-D3(BJ)": 0.56, "rev-vdW-DF2": 0.59, "RPBE": 0.95, "ωB97M-V on a cluster": 0.81}, {"member": "at the two atoms of one dimer (bare Ge and bare Sn)", "note": "Its own record lists a doubt. Its reaction energy is for the product in which Si₂H₅ goes to the Sn atom and SiH₃ to the Ge atom, and its other values are for a path on which Si₂H₅ goes to the Ge atom and SiH₃ to the Sn atom.", "r²SCAN+rVV10": 0.37, "HSE06-D3(BJ)": 0.3, "rev-vdW-DF2": 0.41, "RPBE": 0.94, "ωB97M-V on a cluster": 0.34}], "agreement": {"margin": 0.03, "all methods but RPBE and ωB97M-V on a cluster": {"on_each_member's_sign": {"agree": 2, "disagree": 0}, "on_each_pair's_order": {"agree": 1, "disagree": 0}}, "all methods": {"on_each_member's_sign": {"agree": 2, "disagree": 0}, "on_each_pair's_order": {"agree": 0, "disagree": 0, "too_close_to_tell": 1}}, "HSE06-D3(BJ) against r²SCAN+rVV10": {"on_each_member's_sign": {"agree": 2, "disagree": 0}, "on_each_pair's_order": {"agree": 1, "disagree": 0}, "mean_difference": 0.025, "mean_absolute_difference_as_percent_of_the_mean_size": 23.5, "mean_absolute_difference_in_changes_between_members_as_percent_of_their_mean_size": 271.4}, "rev-vdW-DF2 against r²SCAN+rVV10": {"on_each_member's_sign": {"agree": 2, "disagree": 0}, "on_each_pair's_order": {"agree": 1, "disagree": 0}, "mean_difference": 0.095, "mean_absolute_difference_as_percent_of_the_mean_size": 23.5, "mean_absolute_difference_in_changes_between_members_as_percent_of_their_mean_size": 157.1}, "RPBE against r²SCAN+rVV10": {"on_each_member's_sign": {"agree": 2, "disagree": 0}, "on_each_pair's_order": {"agree": 0, "disagree": 0, "too_close_to_tell": 1}, "mean_difference": 0.54, "mean_absolute_difference_as_percent_of_the_mean_size": 133.3, "mean_absolute_difference_in_changes_between_members_as_percent_of_their_mean_size": 85.7}, "ωB97M-V on a cluster against r²SCAN+rVV10": {"on_each_member's_sign": {"agree": 2, "disagree": 0}, "on_each_pair's_order": {"agree": 1, "disagree": 0}, "mean_difference": 0.17, "mean_absolute_difference_as_percent_of_the_mean_size": 49.4, "mean_absolute_difference_in_changes_between_members_as_percent_of_their_mean_size": 571.4}}}, {"quantity": "the saddle's energy from the gas, in eV", "methods_and_checks": ["Plane-wave PAW DFT on slabs in the DFT code, with no zero-point terms. A learned potential proposed the structures, r²SCAN+rVV10 converged them, and any other method is a single point on those. This sort of step missed our check against measurements. Against 3 measured activation energies of hydrides' and HCl's sticking on Si(001) and Ge(001), with zero-point terms added and the lowest of our mechanisms for each, r²SCAN+rVV10 was off by 0.33 eV on average (98% of their mean size), and too low in each. On the same structures the error was 0.26 eV (77%) in HSE06-D3(BJ), 0.21 eV (62%) in rev-vdW-DF2, 0.19 eV (57%) in RPBE. An apparent activation energy of sticking is only a rough measure of the saddle's energy from the gas. RPBE has no dispersion term, so can put a state that dispersion binds, as it does a large adsorbed molecule, far too high. The methods' agreement is therefore also counted without it. A value “on a cluster” is a hybrid's on the slab, corrected to the named method on a cluster that is cut from it, and so isn't independent of that hybrid's."], "members": [{"member": "at neighbouring atoms of two dimers in one row (bare Ge and bare Sn)", "note": "Its own record lists a doubt. Its reaction energy is for the product in which Si₂H₅ goes to the Sn atom and SiH₃ to the Ge atom, and its other values are for a path on which Si₂H₅ goes to the Ge atom and SiH₃ to the Sn atom.", "r²SCAN+rVV10": -0.19, "HSE06-D3(BJ)": -0.32, "rev-vdW-DF2": 0.03, "RPBE": 0.95, "ωB97M-V on a cluster": 0.04}, {"member": "at the two atoms of one dimer (bare Ge and bare Sn)", "note": "Its own record lists a doubt. Its reaction energy is for the product in which Si₂H₅ goes to the Sn atom and SiH₃ to the Ge atom, and its other values are for a path on which Si₂H₅ goes to the Ge atom and SiH₃ to the Sn atom.", "r²SCAN+rVV10": -0.22, "HSE06-D3(BJ)": -0.5, "rev-vdW-DF2": -0.13, "RPBE": 0.94, "ωB97M-V on a cluster": -0.38}], "agreement": {"margin": 0.03, "all methods but RPBE and ωB97M-V on a cluster": {"on_each_member's_sign": {"agree": 1, "disagree": 0, "too_close_to_tell": 1}, "on_each_pair's_order": {"agree": 0, "disagree": 0, "too_close_to_tell": 1}}, "all methods": {"on_each_member's_sign": {"agree": 0, "disagree": 2}, "on_each_pair's_order": {"agree": 0, "disagree": 0, "too_close_to_tell": 1}}, "HSE06-D3(BJ) against r²SCAN+rVV10": {"on_each_member's_sign": {"agree": 2, "disagree": 0}, "on_each_pair's_order": {"agree": 0, "disagree": 0, "too_close_to_tell": 1}, "mean_difference": -0.205, "mean_absolute_difference_as_percent_of_the_mean_size": 100.0, "mean_absolute_difference_in_changes_between_members_as_percent_of_their_mean_size": null}, "rev-vdW-DF2 against r²SCAN+rVV10": {"on_each_member's_sign": {"agree": 1, "disagree": 0, "too_close_to_tell": 1}, "on_each_pair's_order": {"agree": 0, "disagree": 0, "too_close_to_tell": 1}, "mean_difference": 0.155, "mean_absolute_difference_as_percent_of_the_mean_size": 75.6, "mean_absolute_difference_in_changes_between_members_as_percent_of_their_mean_size": null}, "RPBE against r²SCAN+rVV10": {"on_each_member's_sign": {"agree": 0, "disagree": 2}, "on_each_pair's_order": {"agree": 0, "disagree": 0, "too_close_to_tell": 1}, "mean_difference": 1.15, "mean_absolute_difference_as_percent_of_the_mean_size": 561.0, "mean_absolute_difference_in_changes_between_members_as_percent_of_their_mean_size": null}, "ωB97M-V on a cluster against r²SCAN+rVV10": {"on_each_member's_sign": {"agree": 1, "disagree": 1}, "on_each_pair's_order": {"agree": 0, "disagree": 0, "too_close_to_tell": 1}, "mean_difference": 0.035, "mean_absolute_difference_as_percent_of_the_mean_size": 95.1, "mean_absolute_difference_in_changes_between_members_as_percent_of_their_mean_size": null}}}, {"quantity": "the adsorption energy, in eV", "methods_and_checks": ["Plane-wave PAW DFT on slabs in the DFT code, with no zero-point terms. A learned potential proposed the structures, r²SCAN+rVV10 converged them, and any other method is a single point on those. This sort of step missed our check against measurements. Against 3 measured activation energies of hydrides' and HCl's sticking on Si(001) and Ge(001), with zero-point terms added and the lowest of our mechanisms for each, r²SCAN+rVV10 was off by 0.33 eV on average (98% of their mean size), and too low in each. On the same structures the error was 0.26 eV (77%) in HSE06-D3(BJ), 0.21 eV (62%) in rev-vdW-DF2, 0.19 eV (57%) in RPBE. An apparent activation energy of sticking is only a rough measure of the saddle's energy from the gas. RPBE has no dispersion term, so can put a state that dispersion binds, as it does a large adsorbed molecule, far too high. The methods' agreement is therefore also counted without it. A value “on a cluster” is a hybrid's on the slab, corrected to the named method on a cluster that is cut from it, and so isn't independent of that hybrid's."], "members": [{"member": "at neighbouring atoms of two dimers in one row (bare Ge and bare Sn)", "note": "Its own record lists a doubt. Its reaction energy is for the product in which Si₂H₅ goes to the Sn atom and SiH₃ to the Ge atom, and its other values are for a path on which Si₂H₅ goes to the Ge atom and SiH₃ to the Sn atom.", "r²SCAN+rVV10": -0.63, "HSE06-D3(BJ)": -0.88, "rev-vdW-DF2": -0.56, "RPBE": 0.41, "ωB97M-V on a cluster": -0.77}, {"member": "at the two atoms of one dimer (bare Ge and bare Sn)", "note": "Its own record lists a doubt. Its reaction energy is for the product in which Si₂H₅ goes to the Sn atom and SiH₃ to the Ge atom, and its other values are for a path on which Si₂H₅ goes to the Ge atom and SiH₃ to the Sn atom.", "r²SCAN+rVV10": -0.59, "HSE06-D3(BJ)": -0.8, "rev-vdW-DF2": -0.53, "RPBE": 0.23, "ωB97M-V on a cluster": -0.72}], "agreement": {"margin": 0.03, "all methods but RPBE and ωB97M-V on a cluster": {"on_each_member's_sign": {"agree": 2, "disagree": 0}, "on_each_pair's_order": {"agree": 0, "disagree": 0, "too_close_to_tell": 1}}, "all methods": {"on_each_member's_sign": {"agree": 0, "disagree": 2}, "on_each_pair's_order": {"agree": 0, "disagree": 1}}, "HSE06-D3(BJ) against r²SCAN+rVV10": {"on_each_member's_sign": {"agree": 2, "disagree": 0}, "on_each_pair's_order": {"agree": 1, "disagree": 0}, "mean_difference": -0.23, "mean_absolute_difference_as_percent_of_the_mean_size": 37.7, "mean_absolute_difference_in_changes_between_members_as_percent_of_their_mean_size": 100.0}, "rev-vdW-DF2 against r²SCAN+rVV10": {"on_each_member's_sign": {"agree": 2, "disagree": 0}, "on_each_pair's_order": {"agree": 0, "disagree": 0, "too_close_to_tell": 1}, "mean_difference": 0.065, "mean_absolute_difference_as_percent_of_the_mean_size": 10.7, "mean_absolute_difference_in_changes_between_members_as_percent_of_their_mean_size": 25.0}, "RPBE against r²SCAN+rVV10": {"on_each_member's_sign": {"agree": 0, "disagree": 2}, "on_each_pair's_order": {"agree": 0, "disagree": 1}, "mean_difference": 0.93, "mean_absolute_difference_as_percent_of_the_mean_size": 152.5, "mean_absolute_difference_in_changes_between_members_as_percent_of_their_mean_size": 550.0}, "ωB97M-V on a cluster against r²SCAN+rVV10": {"on_each_member's_sign": {"agree": 2, "disagree": 0}, "on_each_pair's_order": {"agree": 1, "disagree": 0}, "mean_difference": -0.135, "mean_absolute_difference_as_percent_of_the_mean_size": 22.1, "mean_absolute_difference_in_changes_between_members_as_percent_of_their_mean_size": 25.0}}}, {"quantity": "the reaction energy, in eV", "methods_and_checks": ["Plane-wave PAW DFT on slabs in the DFT code, with no zero-point terms. A learned potential proposed the structures, r²SCAN+rVV10 converged them, and any other method is a single point on those. This sort of step missed our check against measurements. Against 3 measured activation energies of hydrides' and HCl's sticking on Si(001) and Ge(001), with zero-point terms added and the lowest of our mechanisms for each, r²SCAN+rVV10 was off by 0.33 eV on average (98% of their mean size), and too low in each. On the same structures the error was 0.26 eV (77%) in HSE06-D3(BJ), 0.21 eV (62%) in rev-vdW-DF2, 0.19 eV (57%) in RPBE. An apparent activation energy of sticking is only a rough measure of the saddle's energy from the gas. RPBE has no dispersion term, so can put a state that dispersion binds, as it does a large adsorbed molecule, far too high. The methods' agreement is therefore also counted without it. A value “on a cluster” is a hybrid's on the slab, corrected to the named method on a cluster that is cut from it, and so isn't independent of that hybrid's."], "members": [{"member": "at neighbouring atoms of two dimers in one row (bare Ge and bare Sn)", "note": "Its own record lists a doubt. Its reaction energy is for the product in which Si₂H₅ goes to the Sn atom and SiH₃ to the Ge atom, and its other values are for a path on which Si₂H₅ goes to the Ge atom and SiH₃ to the Sn atom.", "r²SCAN+rVV10": -2.13, "HSE06-D3(BJ)": -2.42, "rev-vdW-DF2": -1.72, "RPBE": -0.9}, {"member": "at the two atoms of one dimer (bare Ge and bare Sn)", "note": "Its own record lists a doubt. Its reaction energy is for the product in which Si₂H₅ goes to the Sn atom and SiH₃ to the Ge atom, and its other values are for a path on which Si₂H₅ goes to the Ge atom and SiH₃ to the Sn atom.", "r²SCAN+rVV10": -1.94, "HSE06-D3(BJ)": -2.21, "rev-vdW-DF2": -1.56, "RPBE": -0.78}], "agreement": {"margin": 0.03, "all methods but RPBE": {"on_each_member's_sign": {"agree": 2, "disagree": 0}, "on_each_pair's_order": {"agree": 1, "disagree": 0}}, "all methods": {"on_each_member's_sign": {"agree": 2, "disagree": 0}, "on_each_pair's_order": {"agree": 1, "disagree": 0}}, "HSE06-D3(BJ) against r²SCAN+rVV10": {"on_each_member's_sign": {"agree": 2, "disagree": 0}, "on_each_pair's_order": {"agree": 1, "disagree": 0}, "mean_difference": -0.28, "mean_absolute_difference_as_percent_of_the_mean_size": 13.8, "mean_absolute_difference_in_changes_between_members_as_percent_of_their_mean_size": 10.5}, "rev-vdW-DF2 against r²SCAN+rVV10": {"on_each_member's_sign": {"agree": 2, "disagree": 0}, "on_each_pair's_order": {"agree": 1, "disagree": 0}, "mean_difference": 0.395, "mean_absolute_difference_as_percent_of_the_mean_size": 19.4, "mean_absolute_difference_in_changes_between_members_as_percent_of_their_mean_size": 15.8}, "RPBE against r²SCAN+rVV10": {"on_each_member's_sign": {"agree": 2, "disagree": 0}, "on_each_pair's_order": {"agree": 1, "disagree": 0}, "mean_difference": 1.19, "mean_absolute_difference_as_percent_of_the_mean_size": 58.7, "mean_absolute_difference_in_changes_between_members_as_percent_of_their_mean_size": 36.8}}}]}